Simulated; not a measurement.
{"formula": "MgV4O10", "space_group": "P-1", "property": "effective masses", "method": {"name": "r²SCAN+U without spin–orbit coupling or phonons, as the bare bands' conductivity masses, averaged over each edge's carriers at 300 K", "program": "The DFT code and BoltzTraP2 26.3.1"}, "notes": ["A carrier's mass is the harmonic mean over directions.", "The distance to the next band is the least at one k-point, among the states within 0.1 eV of the edge.", "The moments are held in their order, which a real crystal may have lost at 300 K. Another order, even of nearly the same energy, can halve or double a heavy mass.", "Values are capped at 50 mₑ. A heavier mass is only rough, and the interpolation's noise can make it far too light.", "These masses can depend strongly on the U, and with the same U two codes differed by a quarter in one of our tests. Real carriers in such a crystal may hop as small polarons, which are left out.", "The remaining notes are on the crystal's structure and ground state.", "r²SCAN+U can choose the wrong magnetic order, or give one to a crystal that really has none.", "A U can give moments to a compound with one d electron that really has none, as it does the metal SrVO₃, and VO₂, whose ions really pair."], "caution": "Some of these results are doubtful; see the notes after them.", "structure": {"cell": {"a": 5.635, "b": 5.803, "c": 6.577, "alpha": 91.97, "beta": 103.93, "gamma": 103.05}, "sites": [["Mg", "1a", 0, 0, 0], ["V", "2i", 0.1628, 0.5525, 0.2785], ["V", "2i", 0.3941, 0.658, 0.8359], ["O", "2i", 0.0067, 0.251, 0.7813], ["O", "2i", 0.0582, 0.7199, 0.8083], ["O", "2i", 0.295, 0.574, 0.5392], ["O", "2i", 0.3834, 0.1031, 0.1328], ["O", "2i", 0.3946, 0.5749, 0.1287]], "relaxed_in": "r²SCAN+U (U = 1 eV on V)", "starting_structure": "a calculated one from the Materials Project"}, "values": {"electron_mass_mₑ": 12, "electron_masses_by_direction_mₑ": {"at 7° from [10−1]": 5.6, "at 6° from [101]": 16, "at 6° from the normal to the ac plane": "over 50"}, "electron_density_of_states_mass_mₑ": 17, "effective_density_of_conduction_states_at_300_K_per_cm3": 1.8e+21, "distance_to_the_next_conduction_band_of_its_spin_eV": 0.01, "hole_mass_mₑ": 14, "hole_masses_by_direction_mₑ": {"at 2° from c": 4.8, "at 17° from b": "over 50", "at 17° from the normal to the bc plane": "over 50"}, "hole_density_of_states_mass_mₑ": 12, "effective_density_of_valence_states_at_300_K_per_cm3": 1.1e+21, "distance_to_the_next_valence_band_of_its_spin_eV": 0.08}, "ground_state": {"method": "r²SCAN+U", "program": "dft", "energy_above_hull_meV_per_atom": 30, "magnetic_order": "antiferromagnetic"}, "notes_on_the_results": {"notes": ["Electrons: 5.57 mₑ at 7° from [10−1], 16.3 at 6° from [101] and 58 at 6° from the normal to the ac plane, with a harmonic mean of 11.6. Their density-of-states mass, with all bands and valleys, is 17.1 mₑ. At the edge's own wavevector, the next band of its spin lies 0.07 eV higher. Among the states within 0.1 eV of the edge, that vertical distance falls to about 0.01 eV.", "Holes: 4.77 mₑ at 2° from c, 180 at 17° from b and 320 at 17° from the normal to the bc plane, with a harmonic mean of 13.7. Their density-of-states mass, with all bands and valleys, is 12.4 mₑ. At the edge's own wavevector, the next band of its spin lies 0.16 eV lower. Among the states within 0.1 eV of the edge, that vertical distance falls to about 0.08 eV.", "The gap of these bands, 1.89 eV, is well under HSE06's, 3.23, but HSE06 can overstate the gaps of such compounds, so either may be the nearer.", "The magnetic cell is twice as large as the crystal's primitive cell. That folds the bands, so the next band can be the same one, brought from another wavevector.", "A check of the slopes at some points suggests that the interpolation makes the electrons about 12% too heavy.", "The remaining notes are on the crystal's structure and ground state.", "The crystal's relaxation moved far from the starting structure.", "The crystal's relaxation began in space group P1 with 15 atoms in the primitive cell, and ended within 0.03 Å of the higher symmetry of space group P-1.", "Another structure of this formula, one from the Materials Project in space group P-1 too but with its atoms arranged differently, lies 10 meV per atom below the crystal."], "on_the_method": {"known_error": "We have no test on magnets or on bands as narrow as its electrons' and holes', whose masses depend strongly on the functional and the U, and whose real carriers often hop as small polarons."}}, "run_times": {"this_property": ["r²SCAN+U single point with band energies, 6 runs (30 atoms, 120 k-points, spin-polarised): from 43 s (bands at 1 k-point) to 1.8 min (bands at 310 k-points) on 16 vCPUs (AMD EPYC), summing to 7.5 min.", "BoltzTraP2, band interpolation and Boltzmann transport (30 atoms, 20 bands, 502 irreducible k-points): 11 s on 4 vCPUs (AMD EPYC).", "Together these used 2.0 vCPU-hours."]}}